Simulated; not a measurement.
{"formula": "Rb2NaCu2Cl6", "space_group": "C2/m", "property": "band gap", "method": {"name": "HSE06, without phonons or spin–orbit coupling", "program": "dft", "known_error": "In our tests on 44 magnetic insulators of 3d metals, HSE06 missed the measured gap, mostly an edge of absorption, by 0.7 eV on average, and was usually too wide."}, "notes": ["The least direct gap is taken within one spin.", "HSE06's band edges were sought on its k-mesh, at points where the ground state's bands lie at or near their edges, and where its own levels pointed to a narrower gap. So a place that symmetry doesn't fix is usually taken from those bands, and is only rough.", "Coordinates of k are in the reciprocal axes of the conventional cell.", "The remaining notes are on the crystal's structure and ground state.", "r²SCAN binds monovalent Cu in halides too weakly against divalent Cu and the metal, by 0.3 to 0.5 eV for each Cu atom in our tests against measurement. So it makes the real CuCl, CuBr and CuI unstable, and halides with less Cu too stable.", "Without a U, r²SCAN+rVV10 can turn an insulating oxide or halide with moments into a metal.", "r²SCAN+rVV10 can give a metal moments that are too large, or that the real one lacks, and can choose the wrong order."], "caution": "The crystal's structure or ground state is in some doubt; see the notes after the results.", "structure": {"cell": {"a": 12.689, "b": 7.027, "c": 7.561, "beta": 118.83}, "sites": [["Rb", "4i", 0.2236, 0, 0.708], ["Na", "2a", 0, 0, 0], ["Cu", "4i", 0.4419, 0, 0.2855], ["Cl", "4i", 0.2477, 0, 0.1635], ["Cl", "8j", 0.0501, 0.25, 0.306]], "relaxed_in": "r²SCAN+rVV10", "starting_structure": "a calculated one from the Alexandria database"}, "values": {"band_gap_eV": 0.05, "gap_type": "indirect", "valence_top_at": "zone-boundary point k = (0, 0, 0.5)", "conduction_bottom_at": "near k = (0, 0.5, 0.5)", "least_direct_gap_eV": 0.4, "least_direct_gap_at": "zone-boundary point k = (0.5, 0.5, −0.5)", "sizes_of_the_largest_moments_within_atomic_spheres_μB": {"Cu": 0.35}}, "ground_state": {"method": "r²SCAN+rVV10", "program": "dft", "energy_above_hull_meV_per_atom": 48, "band_gap_eV": 0.0, "magnetic_order": "ferromagnetic", "kind_of_order_is_decided_in_this_method": false}, "notes_on_the_results": {"notes": ["Both edges belong to the minority spin.", "The remaining notes are on the crystal's structure and ground state.", "The magnetic order is undecided, since the lowest states are too close to rank with confidence.", "The ground state's Fermi level lies about 0.2 eV above a gap of about 0.4 eV, with 1 electron between them for every 11 atoms, and about 0.2 eV below a gap of about 3.2 eV, with 1 hole between them for every 11 atoms."]}, "run_times": {"this_property": ["HSE06 single point with band energies, 3 runs (11 atoms, 48 k-points, spin-polarised): from 60 s (bands at 7 k-points) to 90 s (bands at 5 k-points) on 16 vCPUs (Intel Xeon), summing to 3.6 min.", "PBEsol+U single point, 2 runs (11 atoms, 2×2×2 k-mesh, spin-polarised): 6 to 12 s each on 4 vCPUs (Intel Xeon).", "PBEsol+U search for the lowest filling of the orbitals (11 atoms, 2×2×2 k-mesh, spin-polarised, light settings): 19 s on 4 vCPUs (Intel Xeon).", "Together these used 60 vCPU-minutes."]}}